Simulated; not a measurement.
{"material": "amorphous Zn₃₇Sn₃₆In₂₇ oxide", "family": "amorphous oxide semiconductors", "design": {"base": "In", "second": "Sn", "second_percent": 36, "third": "Zn", "third_percent": 37, "fourth": null, "fourth_percent": 0}, "nominal_atomic_percent": {"In": 10.82, "O": 59.92, "Sn": 14.43, "Zn": 14.83}, "method": "One cell of this glass, which learned potentials quenched from the melt and DFT then relaxed. One cell's values scatter about the glass's. Springs kept the hot anions from pairing. So fast a quench leaves more disorder than a real glass has, and the composition may really crystallise or unmix. VASP then calculated the cells in r²SCAN+rVV10 at one k-point, without spin. A cell counts as relaxed if no force is over 0.15 eV/Å. A learned potential proposes how the ions follow a strain or a field, and directions in which it slides are pinned. That can leave one cell's modulus a fifth too high. The moduli are Voigt's averages, an upper bound. Neighbours are counted within 1.32 times the cation's usual distance to its three nearest anions, and their means are over the cations. The mean bond length averages each kind of bond's median. The formation energy is from the elements' crystals and molecules, whose runs had their own cutoff and k-meshes, with no correction. The electrons' responses are plain r²SCAN's. ε∞ is from our DFT code, by perturbation theory on a 3×3×3 mesh, with the cells as VASP had relaxed them. The ions' part of κ is VASP's, with Born charges from a finite field at one k-point. The spectrum is VASP's, of independent electrons on a 3×3×3 mesh, with the empty bands raised by HSE06's shift. Tauc's line is fitted where α is 30,000 to 200,000 per cm, and no gap is given where it ends well below the cells' lowest transitions. The index is at 633 nm, from our DFT code's ε∞, with that spectrum's dispersion.", "check_against_measurements": {"summary": "Against measurements on dense films and bulk glasses of oxides and oxynitrides, this method's mean error, and its root-mean-square error in a change, were: density 1% low and 5% (45 cases); Young's modulus 18% low and 21% (29 cases); index 1% high and 3% (34 cases); dielectric constant κ 3% low and 37% (76 cases); Tauc gap 13% low and 23% (31 cases, and 1 with no value). Over amorphous materials of all sorts, they were 1% high and 2% for 50 bond lengths, and 1% high and 13% for 53 coordination numbers. No formation energy or thermal conductivity was compared. Those cases had ε∞ from VASP's finite field at one k-point, so the index and κ with our DFT code's ε∞ haven't been compared with measurements.", "properties": {"density": {"bar": "met", "least_change_taken_as_resolved": "12%"}, "Young's modulus": {"bar": "missed, with an error in a change of 21% (23% among films), against a bar of 11% and 64% for predicting no change", "least_change_taken_as_resolved": "26%"}, "refractive index": {"bar": "missed, with an error in a change of 4.1% among films, against a bar of 3.5% and 19% for predicting no change", "least_change_taken_as_resolved": "7%"}, "dielectric constant κ": {"bar": "missed, with an error in a change of 37% (45% among films), against a bar of 15% and 90% for predicting no change", "least_change_taken_as_resolved": "57%"}, "mean bond length": {"bar": "missed, with an error in a change of 2.7% among films, against a bar of 2% and 22% for predicting no change", "least_change_taken_as_resolved": "4%"}, "mean coordination number": {"bar": "missed, with an error in a change of 13% (15% among films), against a bar of 10% and 69% for predicting no change", "least_change_taken_as_resolved": "17%"}}}, "atoms_in_the_cell": {"In": 10, "O": 58, "Sn": 14, "Zn": 15}, "density_g_per_cm3": 6.47, "youngs_modulus_gpa": 104.798, "mean_coordination": 5.179, "mean_bond_length_angstrom": 2.07, "formation_energy_ev_per_atom": -1.702, "static_dielectric_constant": 16.568, "refractive_index": 2.207, "bulk_modulus_gpa": 101.761, "shear_modulus_gpa": 39.446, "electronic_dielectric_constant": 4.477, "hse06_gap_between_levels_at_gamma_ev": 2.1, "failures": [], "structure_from_the_learned_potential": {"cubic_cell_side_angstrom": 10.674, "positions_angstrom": {"In": [[0.86, 5.698, 0.38], [2.967, 10.392, 6.692], [4.252, 8.317, 4.286], [1.471, 2.73, 1.879], [4.604, 5.298, 5.773], [3.872, 2.138, 4.591], [0.901, 9.614, 9.998], [10.119, 9.901, 6.312], [9.861, 6.86, 8.013], [4.241, 0.122, 9.88]], "O": [[9.401, 0.032, 8.097], [2.295, 8.33, 5.831], [8.677, 0.899, 5.567], [8.297, 0.609, 2.521], [2.445, 6.398, 1.638], [6.764, 4.497, 9.616], [3.749, 1.609, 6.585], [10.544, 9.443, 4.084], [2.416, 0.357, 8.784], [7.908, 6.005, 1.327], [5.314, 2.092, 9.724], [0.008, 1.635, 2.802], [5.828, 9.519, 9.547], [2.664, 8.901, 3.067], [2.599, 1.116, 3.308], [5.833, 3.907, 6.753], [6.464, 0.881, 7.459], [3.706, 8.827, 8.053], [9.804, 6.098, 9.967], [2.942, 9.414, 0.332], [0.376, 0.853, 10.565], [4.952, 7.247, 2.28], [0.274, 3.804, 5.22], [0.402, 2.58, 7.859], [0.063, 8.268, 0.758], [0.022, 6.486, 4.165], [7.261, 9.3, 4.512], [8.409, 8.384, 9.307], [4.052, 6.176, 7.697], [5.387, 7.248, 5.574], [8.154, 2.826, 8.335], [5.002, 0.471, 1.344], [2.942, 6.279, 4.209], [0.721, 8.47, 8.247], [8.516, 3.747, 3.697], [7.752, 8.676, 1.734], [1.116, 0.355, 5.96], [5.211, 7.036, 10.14], [4.609, 10.158, 5.185], [6.467, 3.032, 1.453], [1.095, 5.809, 7.333], [6.924, 6.585, 7.614], [2.42, 6.676, 9.753], [9.311, 8.025, 6.381], [2.857, 3.5, 8.371], [4.424, 4.72, 0.572], [5.936, 1.797, 4.369], [3.441, 3.387, 2.594], [7.764, 0.662, 10.424], [7.838, 6.442, 4.334], [2.904, 1.674, 0.418], [9.117, 3.055, 0.562], [5.414, 4.821, 3.814], [1.421, 3.726, 10.651], [9.05, 5.226, 6.876], [6.712, 9.084, 7.112], [3.001, 3.949, 5.412], [0.417, 4.612, 2.219]], "Sn": [[1.582, 2.136, 9.436], [2.334, 7.338, 7.699], [8.879, 7.616, 0.39], [4.598, 2.621, 0.956], [3.627, 7.579, 0.558], [1.249, 7.938, 4.098], [7.412, 7.666, 5.803], [7.448, 2.679, 10.245], [3.923, 5.382, 2.628], [7.563, 10.214, 8.712], [7.403, 4.592, 7.734], [5.465, 7.839, 8.274], [6.534, 0.244, 5.55], [1.503, 3.866, 6.792]], "Zn": [[9.368, 1.837, 7.273], [9.307, 5.148, 4.907], [9.566, 1.209, 1.116], [3.266, 10.511, 2.071], [3.554, 4.991, 9.379], [1.223, 4.96, 4.005], [5.091, 2.354, 7.716], [6.661, 3.374, 3.472], [9.066, 1.905, 3.919], [0.939, 0.51, 4.06], [6.25, 5.6, 0.359], [8.787, 9.549, 3.245], [9.104, 4.384, 1.938], [6.979, 7.07, 2.761], [6.852, 10.59, 1.431]]}}, "structure_relaxed_by_dft": {"cubic_cell_side_angstrom": 10.659, "positions_angstrom": {"In": [[0.878, 5.675, 0.383], [2.959, 10.385, 6.68], [4.257, 8.331, 4.276], [1.459, 2.707, 1.877], [4.592, 5.303, 5.754], [3.861, 2.152, 4.571], [0.881, 9.613, 9.97], [10.111, 9.866, 6.309], [9.846, 6.84, 8.005], [4.248, 0.115, 9.858]], "O": [[9.402, 0.02, 8.099], [2.286, 8.322, 5.826], [8.662, 0.89, 5.571], [8.269, 0.608, 2.525], [2.434, 6.411, 1.639], [6.751, 4.495, 9.594], [3.685, 1.641, 6.558], [10.534, 9.404, 4.077], [2.425, 0.362, 8.764], [7.91, 5.993, 1.332], [5.298, 2.095, 9.709], [10.659, 1.615, 2.798], [5.83, 9.494, 9.55], [2.66, 8.908, 3.063], [2.586, 1.125, 3.299], [5.811, 3.9, 6.728], [6.413, 0.873, 7.457], [3.713, 8.824, 8.04], [9.814, 6.099, 9.969], [2.93, 9.405, 0.315], [0.376, 0.864, 10.554], [4.948, 7.254, 2.26], [0.255, 3.737, 5.237], [0.394, 2.593, 7.883], [0.045, 8.308, 0.776], [0.05, 6.438, 4.188], [7.246, 9.293, 4.503], [8.386, 8.362, 9.292], [4.054, 6.173, 7.682], [5.381, 7.248, 5.56], [8.125, 2.8, 8.31], [4.995, 0.474, 1.342], [2.962, 6.306, 4.201], [0.717, 8.459, 8.224], [8.511, 3.74, 3.699], [7.737, 8.662, 1.735], [1.103, 0.359, 5.964], [5.203, 7.015, 10.117], [4.603, 10.16, 5.191], [6.459, 3.045, 1.444], [1.097, 5.796, 7.318], [6.916, 6.562, 7.592], [2.412, 6.678, 9.734], [9.292, 8.0, 6.374], [2.875, 3.497, 8.362], [4.413, 4.717, 0.57], [5.924, 1.812, 4.366], [3.433, 3.395, 2.59], [7.752, 0.658, 10.415], [7.839, 6.428, 4.327], [2.897, 1.658, 0.431], [9.105, 3.051, 0.557], [5.413, 4.828, 3.796], [1.447, 3.723, 10.637], [9.048, 5.195, 6.879], [6.71, 9.07, 7.106], [2.967, 3.974, 5.373], [0.433, 4.596, 2.225]], "Sn": [[1.593, 2.132, 9.427], [2.334, 7.331, 7.687], [8.868, 7.611, 0.392], [4.589, 2.621, 0.956], [3.624, 7.578, 0.544], [1.263, 7.903, 4.081], [7.4, 7.655, 5.786], [7.435, 2.675, 10.226], [3.916, 5.391, 2.619], [7.554, 10.205, 8.698], [7.386, 4.57, 7.713], [5.469, 7.827, 8.261], [6.529, 0.257, 5.541], [1.501, 3.853, 6.794]], "Zn": [[9.376, 1.832, 7.257], [9.309, 5.124, 4.909], [9.534, 1.189, 1.11], [3.236, 10.511, 2.043], [3.582, 4.995, 9.362], [1.243, 4.894, 4.025], [5.029, 2.371, 7.708], [6.662, 3.378, 3.457], [9.056, 1.896, 3.915], [0.937, 0.488, 4.051], [6.251, 5.589, 0.369], [8.784, 9.534, 3.239], [9.1, 4.376, 1.942], [6.961, 7.049, 2.761], [6.835, 10.552, 1.436]]}}, "run_times": ["r²SCAN response to a field in our DFT code, 4 runs (97 to 100 atoms): 27 to 35 s each on one H100."]}